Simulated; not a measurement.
{"formula": "YSc3C2Te2", "space_group": "P3m1", "property": "orbital make-up of the electronic states", "method": {"name": "r²SCAN, with Löwdin's projections of the states", "program": "our DFT code", "known_error": "In our tests on 61 crystals, our DFT code and VASP agreed within 0.05 eV on a centre and 1 point on a share nine times in ten, but another choice of orbitals often changes a share by 10 to 60% of itself, and typically moves a centre by 0.1 eV, or by 0.3 for an early metal's d and 0.7 for a metal's p."}, "notes": ["Our DFT code projects the states on free atoms' orbitals, made orthogonal by Löwdin's method, and our own script averages over energy, so counts and shares are approximate.", "A shell's centre is the mean energy of the middle 80% of its filled states, over all its element's atoms, and its marks are the means around their 10% and 90% points. Its count includes its share of the bonds, so a formally empty shell has one too.", "Energies are from the Fermi level, and states are counted down to −17 eV. A shell may have gaps between its marks, so its centre is a mean and needn't be a level. Weight in a distant band can pull a mark far out, and the centre too.", "Densities of states are of both spins, and are converged to about 5%, except beside narrow peaks and in dips. Those at the Fermi level are averaged over about 0.1 eV, so beside a steep edge they take in its tail.", "The rest of the states lies in shells that aren't named, such as most elements' outer s, or in no orbital, as between the atoms. Most metals' empty p shells aren't projected on, so their neighbours' counts and shares take in part of that weight.", "The d shells of Y and Sc are wide enough to take in part of the neighbours' states, so their weight in the filled states and at the Fermi level can be too high.", "These states are calculated without spin–orbit coupling, which would split Te 5p."], "values": {"filled_shells": {"Y 4d": {"electrons_per_atom": 2.0, "centre_eV": null, "lower_mark_eV": null, "upper_mark_eV": -1.3}, "Sc 3d": {"electrons_per_atom": 1.7, "centre_eV": null, "lower_mark_eV": null, "upper_mark_eV": -1.2}, "C 2p": {"electrons_per_atom": 3.5, "centre_eV": -1.96, "lower_mark_eV": -3.2, "upper_mark_eV": -1.3}, "Te 5s": {"electrons_per_atom": 1.7, "centre_eV": -11.71, "lower_mark_eV": -12.6, "upper_mark_eV": -9.8}, "Te 5p": {"electrons_per_atom": 4.6, "centre_eV": -3.31, "lower_mark_eV": null, "upper_mark_eV": -1.1}}, "states_at_the_fermi_level_per_eV_per_atom": 0.18, "mean_states_per_eV_per_atom_in_ranges_from_the_fermi_level": {"−1.5 to 0 eV": 0.34, "−0.3 to 0 eV": 0.13, "0 to 0.3 eV": 0.27, "0 to 1.5 eV": 0.35}, "shares_at_the_fermi_level_percent": {"Sc 3d": 52, "Te 5p": 21, "Y 4d": 18, "C 2p": 5, "the rest": 4}, "states_at_the_fermi_level_per_eV_per_atom_of_its_element": {"Y 4d": 0.27, "Sc 3d": 0.25, "C 2p": 0.039, "Te 5s": 0.001, "Te 5p": 0.15}}, "structure": {"cell": {"a": 3.663, "c": 13.293}, "sites": [["Y", "1a", 0, 0, 0], ["Sc", "1a", 0, 0, 0.325], ["Sc", "1b", "1/3", "2/3", 0.5014], ["Sc", "1b", "1/3", "2/3", 0.8111], ["C", "1c", "2/3", "1/3", 0.4134], ["C", "1c", "2/3", "1/3", 0.9005], ["Te", "1a", 0, 0, 0.6564], ["Te", "1b", "1/3", "2/3", 0.1712]], "relaxed_in": "r²SCAN", "starting_structure": "a calculated one from the Open Quantum Materials Database"}, "ground_state": {"method": "r²SCAN", "program": "our DFT code", "energy_above_hull_meV_per_atom": 48, "magnetic_order": "none"}, "notes_on_the_results": {"notes": ["Part of Y 4d lies far down, among the s bands, which pull its lower mark down to −9.7 eV, and can pull its centre too, which comes out at −3.17 eV, so neither is given as a value.", "Part of Sc 3d lies far down, among the s bands, which pull its lower mark down to −7.8 eV, and can pull its centre too, which comes out at −2.59 eV, so neither is given as a value.", "Part of Te 5p lies far down, among the s bands, which pull its lower mark down to −5.1 eV, so that isn't given as a value.", "Within 1.5 eV of the Fermi level the density of states, per eV and atom and averaged over about 0.1 eV, is highest (1.30) at the lower end of that range. Within 1.5 eV of the Fermi level it is lowest (0.12) at −0.25 eV."]}, "run_times": {"this_property": ["Our DFT code, r²SCAN single point with density of states (8 atoms, 363 k-points, 2,205-point k-mesh for the density of states): 20 s on 16 vCPUs (AMD EPYC)."]}}